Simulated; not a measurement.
{"formula": "AgPdSnSe4", "space_group": "Imma", "property": "Mössbauer parameters", "of": {"nucleus": "119Sn"}, "method": {"name": "r²SCAN", "program": "dft", "known_error": "In our tests its isomer shifts missed 27 measured ones by 0.12 mm/s on average, and its splittings were typically a quarter off, and too large for tin(II)."}, "notes": ["The parameters are for atoms at rest. Velocities are for the γ ray of 23.87 keV. The splitting has the sign of eQVzz, for the excited level's tabulated quadrupole moment Q of −132 mb (Stone, IAEA, INDC(NDS)-0833, 2021).", "The isomer shift is against CaSnO₃ or SnO₂, from the density at the nucleus by a straight line that is fitted to the measured shifts of 27 sites. How well it ranks similar crystals hasn't been tested.", "Spin–orbit coupling is left out, which can move the gradients at and beside Sn. In our tests it moved some heavy elements' by next to nothing, and Bi's in Bi₂Se₃ by over half."], "values": {"sites": {"Sn": {"isomer_shift_mm_per_s": 1.61, "quadrupole_splitting_mm_per_s": 0.51, "Vzz_1e21_V_per_m2": -6.16, "asymmetry": 0.07, "Vzz_axis": "at 17° to its shortest bond (to Se)"}}}, "structure": {"cell": {"a": 7.866, "b": 7.936, "c": 10.76}, "sites": [["Ag", "4e", 0, 0.25, 0.6419], ["Pd", "4c", 0.25, 0.25, 0.25], ["Sn", "4a", 0, 0, 0], ["Se", "8h", 0, 0.0357, 0.2472], ["Se", "8i", 0.2392, 0.25, 0.0133]], "relaxed_in": "r²SCAN", "starting_structure": "a calculated one from the Alexandria database"}, "ground_state": {"method": "r²SCAN", "program": "dft", "energy_above_hull_meV_per_atom": 8, "magnetic_order": "none"}, "notes_on_the_results": {"notes": ["By Löwdin's projections, Sn's valence shell holds 1.31 s and 2.04 p electrons, of which the p orbital along the axis of Vzz holds 0.70 electrons, and the two across it 0.67 each on average. These counts move charge from anions to cations, so they compare only between sites with like neighbours, and to about 0.03 electron. In our tests an imbalance of under 0.2 electron followed the gradient poorly. In a few test crystals an s electron was worth about +3.6 mm/s of shift, and a p electron −0.4."]}, "run_times": {"this_property": ["r²SCAN single point with electric field gradients, 2 runs (14 atoms): 14 s (300 k-points) and 20 s (8×8×8 k-mesh) on 16 vCPUs (AMD EPYC).", "r²SCAN single point (14 atoms, 300 k-points): 26 s on 16 vCPUs (AMD EPYC).", "Together these used 16 vCPU-minutes."]}}